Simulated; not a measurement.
{"formula": "TiFeCo2Ir2Al2", "space_group": "P-4m2", "property": "orbital make-up of the electronic states", "method": {"name": "r²SCAN, with Löwdin's projections of the states", "program": "our DFT code", "known_error": "In our tests on 61 crystals, our DFT code and VASP agreed within 0.05 eV on a centre and 1 point on a share nine times in ten, but another choice of orbitals often changes a share by 10 to 60% of itself, and typically moves a centre by 0.1 eV, or by 0.3 for an early metal's d and 0.7 for a metal's p."}, "notes": ["Our DFT code projects the states on free atoms' orbitals, made orthogonal by Löwdin's method, and our own script averages over energy, so counts and shares are approximate.", "A shell's centre is the mean energy of the middle 80% of its filled states, over all its element's atoms, and its marks are the means around their 10% and 90% points. Its count includes its share of the bonds, so a formally empty shell has one too.", "Energies are from the Fermi level, and states are counted down to −12 eV, or −17 for Ti 3d and Al 3p. A shell may have gaps between its marks, so its centre is a mean and needn't be a level. Weight in a distant band can pull a mark far out, and the centre too.", "Densities of states are of both spins, and are converged to about 5%, except beside narrow peaks and in dips. Those at the Fermi level are averaged over about 0.1 eV, so beside a steep edge they take in its tail.", "The rest of the states lies in shells that aren't named, such as most elements' outer s, or in no orbital, as between the atoms. Most metals' empty p shells aren't projected on, so their neighbours' counts and shares take in part of that weight.", "These states are calculated without spin–orbit coupling, which would split Ir 5d.", "The remaining notes are on the crystal's structure and ground state.", "r²SCAN puts the magnetic metals Cr, Fe and Co too low in energy beside many of their compounds, so one that has been made can seem unstable, most of all where that element is among its competing phases.", "r²SCAN can give a metal moments that are too large, or that the real one lacks, and can choose the wrong order."], "structure": {"cell": {"a": 4.206, "c": 5.913}, "sites": [["Ti", "1a", 0, 0, 0], ["Fe", "1c", 0.5, 0.5, 0.5], ["Co", "2g", 0, 0.5, 0.2607], ["Ir", "2g", 0, 0.5, 0.7496], ["Al", "1b", 0.5, 0.5, 0], ["Al", "1d", 0, 0, 0.5]], "relaxed_in": "r²SCAN", "starting_structure": "a calculated one from the Open Quantum Materials Database"}, "values": {"filled_shells": {"Ti 3d": {"electrons_per_atom": 2.9, "centre_eV": -3.04, "lower_mark_eV": -5.8, "upper_mark_eV": -1.0}, "Fe 3d": {"electrons_per_atom": 6.5, "centre_eV": -3.89, "lower_mark_eV": -5.8, "upper_mark_eV": -1.7}, "Co 3d": {"electrons_per_atom": 7.9, "centre_eV": -2.4, "lower_mark_eV": -4.5, "upper_mark_eV": -1.1}, "Ir 5d": {"electrons_per_atom": 8.1, "centre_eV": -3.78, "lower_mark_eV": -5.8, "upper_mark_eV": -1.7}, "Al 3p": {"electrons_per_atom": 2.6, "centre_eV": -4.23, "lower_mark_eV": -7.1, "upper_mark_eV": -1.3}}, "states_at_the_fermi_level_per_eV_per_atom": 0.19, "mean_states_per_eV_per_atom_in_ranges_from_the_fermi_level": {"−1.5 to 0 eV": 0.54, "−0.3 to 0 eV": 0.17, "0 to 0.3 eV": 0.22, "0 to 1.5 eV": 0.75}, "shares_at_the_fermi_level_percent": {"Al 3p": 23, "Ir 5d": 21, "Ti 3d": 20, "Co 3d": 16, "Fe 3d": 4, "the rest": 16}, "states_at_the_fermi_level_per_eV_per_atom_of_its_element": {"Ti 3d": 0.3, "Fe 3d": 0.058, "Co 3d": 0.12, "Ir 5d": 0.16, "Al 3p": 0.18}}, "ground_state": {"method": "r²SCAN", "program": "our DFT code", "energy_above_hull_meV_per_atom": 38, "magnetic_order": "ferromagnetic"}, "notes_on_the_results": {"notes": ["Within 1.5 eV of the Fermi level the density of states, per eV and atom and averaged over about 0.1 eV, is highest (1.47) at the lower end of that range. Within 1.5 eV of the Fermi level it is lowest (0.17) at −0.15 eV."]}, "run_times": {"this_property": ["Our DFT code, r²SCAN single point with density of states (8 atoms, 486 k-points, 2,816-point k-mesh for the density of states, spin-polarised): 59 s on 16 vCPUs (AMD EPYC)."]}}